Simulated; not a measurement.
{"material": "amorphous B₅₀Si₅₀ oxynitride with 8% N", "nominal_atomic_percent": {"B": 18.64, "N": 5.02, "O": 57.71, "Si": 18.64}, "how_its_cells_were_made": "The learned potential PET-MAD-S 1.6 cooled 6 melts of about 102 atoms (starting temperature 4200 to 4500 K) at 120 K/ps, with its pressure corrected to DFT's, to 45% of their starting temperature, and then to 300 K in a few ps. VASP, in r²SCAN+rVV10 without spin, then relaxed each glass's atoms and volume at 0 K. Springs kept the hot anions from pairing. So fast a quench leaves more disorder than a real glass has, and the composition may really crystallise or unmix.", "caution": "Some of these results are doubtful; see the notes after them.", "cells": 6, "density": {"method": "The volume that VASP's r²SCAN+rVV10 gave after the learned potential's quench.", "known_error": "It was 4% from the measured density (root mean square) in 45 oxide glasses and dense films.", "g_per_cm3": 2.1}, "thermal_conductivity": {"method": "Calculated by the harmonic theory of Allen and Feldman, in r²SCAN+rVV10 without spin, by our plane-wave PAW DFT code. That relaxed each cell's atoms again at its volume, to 0.003 eV/Å, and found its force constants by perturbation theory, at 500 eV and Γ. They were interpolated to 4×4×4 wavevectors, with the long-ranged forces of the Born charges. A mode's diffusivity sums its couplings to the others by the heat flux, and we gave that sum's delta function a Gaussian's standard deviation of 1.7 to 1.8 meV, which is four spacings of the lower half of the modes. The modes have Bose–Einstein statistics, and the structure is frozen at every temperature. Anharmonicity, the long free paths of sound waves, any electrons' heat and a film's interfaces are left out.", "known_error": "It usually reads low, and it failed its check on films. For about 55 bulk oxide glasses at room temperature, it gave a median 0.8 of the measured value, and 0.65 to 1.1 for eight in ten. About a quarter of those were measured as diffusivities, which we multiplied by our own heat capacities. For 19 oxide and nitride films the median was 0.8 too, but that range was 0.5 to 1.6, and it predicted the changes between one laboratory's films no better than assuming none. In–Zn and In–Ga–Zn oxides read 0.45 to 0.75, and no oxide of Hf or Zr could be checked. Other temperatures are nearly unchecked, and the cold values can be much lower still, as Si₃N₄'s was at 100 K.", "numerical_tests": "In tests on three to fourteen oxide cells each, other k-points, a higher cutoff or HSE06 moved the value at 300 K by under 2%. Twice the atoms moved Al₂O₃'s by 2%, and SiO₂'s by −1 ± 8%. VASP's force constants, with our own sum, agreed within 3% in two cells.", "cautions": ["Some of these results are doubtful; see the notes after them."], "at_300_k_w_per_m_k": 0.766, "its_standard_error_over_the_cells": 0.02, "by_cell_at_300_k_w_per_m_k": {"1": 0.764, "2": 0.763, "3": 0.826, "4": 0.755, "5": 0.668, "6": 0.823}, "thermal_diffusivity_at_300_k_mm2_per_s": 0.457, "by_temperature_w_per_m_k": {"100 K": 0.38, "150 K": 0.521, "200 K": 0.625, "250 K": 0.704, "300 K": 0.766, "400 K": 0.856, "500 K": 0.917, "600 K": 0.959}, "notes_on_the_results": {"cautions": ["In cells 5 and 6, some interpolated modes away from Γ are imaginary, and are left out."]}}, "minimum_thermal_conductivity": {"method": "Cahill and Pohl's formula, for comparison, with the speeds of sound from Voigt's averages of VASP's r²SCAN+rVV10 elastic constants. For those a learned potential proposed how the ions follow a strain.", "known_error": "For about 75 oxides and nitrides, the value at 300 K was a median 1.0 times the measured one, and 0.7 to 1.6 for eight in ten. Such cells' Young's moduli average about a fifth under the measured ones, so the speeds are probably a tenth low.", "longitudinal_and_transverse_speeds_km_per_s": [5.1, 2.98], "at_300_k_w_per_m_k": 0.97, "at_high_temperature_w_per_m_k": 1.1}, "thermodynamics": {"method": "Our harmonic sums over the same r²SCAN+rVV10 modes of our DFT code, at constant volume.", "known_error": "They weren't checked against measurements. They leave out anharmonicity, expansion, the glass transition and the configurational entropy.", "heat_capacity_j_per_g_k": {"100 K": 0.292, "150 K": 0.444, "200 K": 0.578, "250 K": 0.695, "300 K": 0.796, "400 K": 0.958, "500 K": 1.08, "600 K": 1.16}, "vibrational_entropy_at_300_k_j_per_k_and_mole_of_atoms": 13.5, "zero_point_energy_mev_per_atom": 117.0}, "vibrations": {"method": "Our sums over the same harmonic r²SCAN+rVV10 modes and Allen–Feldman diffusivities of our DFT code, with the cells pooled. A participation ratio is 1 where all atoms share a mode's energy equally.", "known_error": "They weren't checked against measurements. In four cells of various glasses, VASP's wavenumbers agreed within about 5 cm⁻¹ (root mean square). So small a cell describes the lowest band poorly, and overstates a localised mode's participation ratio.", "columns": ["per cent of the modes", "their mean diffusivity in mm²/s", "per cent of the conductivity at 300 K", "their mean participation ratio at Γ", "per cent of the infrared intensity at Γ, by the Born charges of every cell"], "by_wavenumber_per_cm": {"0 to 100": [7.1, 0.751, 21.1, 0.42, 0.0], "100 to 200": [10.5, 0.61, 24.5, 0.42, 0.1], "200 to 300": [9.5, 0.525, 17.8, 0.42, 0.4], "300 to 400": [10.3, 0.437, 14.3, 0.43, 2.3], "400 to 500": [9.4, 0.331, 8.7, 0.39, 5.1], "500 to 600": [6.7, 0.253, 3.9, 0.33, 2.9], "600 to 700": [7.7, 0.254, 3.6, 0.26, 3.2], "700 to 800": [6.2, 0.322, 3.0, 0.3, 3.3], "800 to 900": [4.6, 0.164, 0.9, 0.21, 5.0], "900 to 1000": [4.9, 0.113, 0.5, 0.17, 7.0], "1000 to 1100": [5.1, 0.151, 0.5, 0.14, 15.8], "1100 to 1200": [5.5, 0.181, 0.5, 0.16, 14.0], "1200 to 1300": [3.1, 0.143, 0.2, 0.09, 10.8], "1300 to 1400": [4.6, 0.259, 0.3, 0.13, 18.0], "1400 to 1500": [3.4, 0.299, 0.2, 0.12, 7.4], "1500 to 1600": [0.6, 0.162, 0.0, 0.07, 1.4], "1600 to 1700": [0.1, 0.002, 0.0, 0.03, 0.0], "1700 to 1800": [0.1, 0.046, 0.0, 0.02, 0.3], "1900 to 2000": [0.3, 0.056, 0.0, 0.02, 2.2], "2000 to 2100": [0.3, 0.073, 0.0, 0.02, 0.9]}}, "dielectric_response": {"method": "Perturbation theory in r²SCAN+rVV10 by our DFT code, on a shifted 2×2×2 mesh, with the ions' part from the harmonic modes at Γ. One soft mode can dominate that part in a cell, so these are medians over every cell.", "known_error": "These weren't themselves checked against measurements. In 356 oxide cells both constants were a median 2% above those of a method in VASP, whose static constant erred by about 25% against measured oxides. That one was 1.6 to 1.8 times too high for five of nine films with much La or Zr, and only 0.4 to 0.6 of the four highest measured constants, those of Nb₂O₅, SrTa₂O₆, LaLuO₃ and a bismuth borate.", "electronic_dielectric_constant": 2.26, "static_dielectric_constant": 3.94, "mean_born_charges_e": {"B": 2.17, "N": -1.83, "O": -1.6, "Si": 3.28}}, "notes_on_the_results": {"caution": ["In these cells, as last relaxed in r²SCAN+rVV10 by our DFT code, boron has only two neighbours within 2 Å at 10 of 114 sites. The learned potential's fast quench often leaves such atoms, which a real glass needn't have. In r²SCAN+rVV10, cells with them typically have a harmonic mode at 1,800 to 2,100 cm⁻¹, which cells without them lack."]}, "run_times": ["r²SCAN+rVV10 relaxation, perturbation theory with a field and Allen–Feldman sums in our DFT code, 6 runs (102 atoms): 371 to 465 s each on 16 vCPUs (AMD EPYC)."]}